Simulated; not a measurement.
{"formula": "Ca3ZnO4", "space_group": "Cmmm", "property": "orbital make-up of the electronic states", "method": {"name": "r²SCAN, with Löwdin's projections of the states", "program": "our DFT code", "known_error": "In our tests on 61 crystals, our DFT code and VASP agreed within 0.05 eV on a centre and 1 point on a share nine times in ten, but another choice of orbitals often changes a share by 10 to 60% of itself, and typically moves a centre by 0.1 eV, or by 0.3 for an early metal's d and 0.7 for a metal's p."}, "notes": ["Our DFT code projects the states on free atoms' orbitals, made orthogonal by Löwdin's method, and our own script averages over energy, so counts and shares are approximate.", "A shell's centre is the mean energy of the middle 80% of its filled states, over all its element's atoms, and its marks are the means around their 10% and 90% points. Its count includes its share of the bonds, so a formally empty shell has one too.", "What a shell has below the lowest energy that is counted, as in the 2s bands of N, O and F, is left out, so its count can be short.", "In our tests against measurement (in arXiv:1505.05245 and arXiv:2007.11150), r²SCAN put the d states of Zn and Cd 1.6 to 3.2 eV too high.", "Energies are from the valence-band top, and states are counted down to −12 eV, or −17 for Zn 3d. A shell may have gaps between its marks, so its centre is a mean and needn't be a level. Weight in a distant band can pull a mark far out, and the centre too.", "The shares of the highest filled and the lowest empty state are means over any states that are degenerate with them. Those within 0.3 eV can differ, since a flatter band nearby can outweigh that state.", "The empty d shell of Ca is projected on for the shares, and not for the counts.", "The d shell of Ca is wide enough to take in part of the neighbours' states, so its weight in the filled states can be too high.", "The remaining notes are on the crystal's structure and ground state.", "The gap in r²SCAN is typically 20 to 30% too narrow, by our tests."], "caution": "Some of these results are doubtful; see the notes after them.", "structure": {"cell": {"a": 6.558, "b": 9.385, "c": 3.303}, "sites": [["Ca", "2a", 0, 0, 0], ["Ca", "4f", 0.25, 0.25, 0.5], ["Zn", "2b", 0.5, 0, 0], ["O", "4h", 0.2649, 0, 0.5], ["O", "4i", 0, 0.2513, 0]], "relaxed_in": "r²SCAN", "starting_structure": "a calculated one from the Alexandria database"}, "values": {"filled_shells": {"Zn 3d": {"electrons_per_atom": 10.0, "centre_eV": -4.56, "lower_mark_eV": -4.7, "upper_mark_eV": -3.6}, "O 2p": {"electrons_per_atom": 5.4, "centre_eV": -1.22, "lower_mark_eV": -2.8, "upper_mark_eV": -0.3}}, "shares_within_0.3_eV_of_the_valence_band_top_percent": {"O 2p": 89, "Zn 3d": 6, "Ca 3d": 3, "the rest": 2}, "shares_within_0.3_eV_of_the_conduction_band_bottom_percent": {"O 2p": 8, "Ca 3d": 3, "the rest": 89}, "shares_of_the_highest_filled_state_percent": {"O 2p": 88, "Zn 3d": 9, "Ca 3d": 2, "the rest": 2}, "shares_of_the_lowest_empty_state_percent": {"O 2p": 5, "Ca 3d": 3, "the rest": 93}}, "ground_state": {"method": "r²SCAN", "program": "our DFT code", "energy_above_hull_meV_per_atom": 87, "magnetic_order": "none"}, "notes_on_the_results": {"notes": ["The rest of the states lies in shells that aren't named, such as most elements' outer s, or in no orbital, as between the atoms. At the conduction-band bottom it is so large that the named shells are a poor description. Most metals' empty p shells aren't projected on, so their neighbours' counts and shares take in part of that weight."]}, "run_times": {"this_property": ["Our DFT code, r²SCAN single point with density of states, 2 runs (8 atoms, 200 k-points, 2,057-point k-mesh for the density of states): 9 to 10 s each on 16 vCPUs (AMD EPYC).", "Of these, the runs added for the analysis of the shells (methods run: r²SCAN) used 2.7 vCPU-minutes.", "Of these, the runs added for the analysis of the band edges (methods run: r²SCAN) used 2.4 vCPU-minutes.", "A calculation may also rest on runs that weren't added for it."]}}